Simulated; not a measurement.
{"formula": "InAl3As4", "space_group": "P-43m", "property": "a dopant's or impurity's charge states, levels and formation energy", "of": {"defect": "Ir on Al's site"}, "series": ["Guests on Al's site in InAl3As4 (P-43m)", "Ir on Al's site in different crystals"], "results": {"r²SCAN": {"method": {"name": "r²SCAN supercell at one k-point, searched from several starting structures in PBEsol, corrected for its size, and set against HSE06's band edges, with the energies of the states that are stable or nearly so from a larger supercell of 96 atoms", "program": "VASP 6.6.1 for the supercells and the alignment of the band edges, and our DFT code for the host's permittivities, gap in HSE06 and competing phases, with our own scripts for the search, the relaxations and the size correction", "known_error": "As it's run here, against 33 measured levels of 4d and 5d metals on a site (21 in Si or Ge), this method was 0.18 eV off on average, or 14% of the gap (35% at worst), and mostly too high, where guessing mid-gap is 26% off. Any that it didn't find in the gap (5) count as at its edge. That passed our mark. The tests of the method as it's run here weren't blind: the calculation, and our rules for which values count, were refined after results on those cases had been seen, though nothing was fitted to them. Formation energies were checked only for 8 interstitial 3d metals in Si, and were 0.43 eV (16%) from measured ones on average, and mostly too low.", "formation_energies": "They are VASP's, all raised by 0.03 eV, which is our DFT code's difference from it on single points at a charge of 0, each with its own elements. That is because VASP's PAW files here are lighter."}, "values": {"host_band_gap_in_HSE06_eV": 2.15, "stable_charges": [2, 1, 0, -1, -2], "transition_levels": [{"charges": "+2/+1", "above_valence_band_eV": 0.25, "below_conduction_band_eV": 1.9}, {"charges": "+1/0", "above_valence_band_eV": 0.77, "below_conduction_band_eV": 1.38}, {"charges": "0/-1", "above_valence_band_eV": 1.49, "below_conduction_band_eV": 0.67}, {"charges": "-1/-2", "above_valence_band_eV": 1.81, "below_conduction_band_eV": 0.34}], "formation_energy_with_fermi_level_at_valence_band_top_eV": {"+3": 2.89, "+2": 2.04, "+1": 2.29, "0": 3.06, "-1": 4.54, "-2": 6.36, "-3": 9.01}, "formation_energy_with_fermi_level_in_mid_gap_eV": 3.06, "growth_for_these_energies": {"favours_the_defect": "most", "chemical_potentials_from_elements_at_0_K_eV": {"Ir": -1.11, "Al": -0.96}, "in_equilibrium_with": ["the phases into which the crystal would decompose, in its place", "solid IrAs₃ from the Materials Project", "solid AlAs from the Materials Project", "solid IrAl from the Materials Project"]}, "unpaired_electrons": {"+2": 0, "+1": 1, "0": null, "-1": null, "-2": null}, "capture_of_a_carrier": {"charge_before": 1, "captures": "electron", "zero_phonon_line_eV": 1.38, "relaxation_energy_eV": 0.13, "mean_phonon_energy_meV": 29, "huang_rhys_factor": 4.4, "classical_barrier_to_nonradiative_capture_eV": 3.02, "emission_peak_if_radiative_eV": 1.25, "emission_width_at_300_K_eV": 0.2}}, "bader_charges": {"method": "Bader's partition of r²SCAN's density in our DFT code, on VASP's structures and spins, in units of e. They are usually much smaller than formal charges.", "by_the_cell's_charge": {"+2": {"guest": -0.18, "atom_that_it_replaces": 2.09, "nearest_neighbours": [{"element": "As", "count": 4, "mean_charge": -0.96, "in_the_perfect_crystal": -1.78}]}, "+1": {"guest": -0.18, "atom_that_it_replaces": 2.09, "nearest_neighbours": [{"element": "As", "count": 4, "mean_charge": -1.07, "in_the_perfect_crystal": -1.78}]}, "0": {"guest": -0.25, "atom_that_it_replaces": 2.09, "nearest_neighbours": [{"element": "As", "count": 4, "mean_charge": -1.15, "in_the_perfect_crystal": -1.78}]}, "−1": {"guest": -0.28, "atom_that_it_replaces": 2.09, "nearest_neighbours": [{"element": "As", "count": 4, "mean_charge": -1.25, "in_the_perfect_crystal": -1.78}]}, "−2": {"guest": -0.36, "atom_that_it_replaces": 2.09, "nearest_neighbours": [{"element": "As", "count": 4, "mean_charge": -1.33, "in_the_perfect_crystal": -1.78}]}}}, "second_code": {"method": "Our DFT code repeated the stable states in r²SCAN as single points on VASP's structures and spins, with its own PAW files and its own energies of the elements. It then searched each for a lower electronic state, with the spin free and the atoms held. The structures, the band edges, any change in a larger supercell and any hydrogen-like estimate are taken from the first calculation, so those aren't checked.", "levels_above_valence_band": {"(+2/+1)": {"VASP_eV": 0.25, "dft_eV": 0.25, "difference_as_percent_of_the_gap": 0.3}, "(+1/0)": {"VASP_eV": 0.77, "dft_eV": 0.78, "difference_as_percent_of_the_gap": 0.3}, "(0/−1)": {"VASP_eV": 1.49, "dft_eV": 1.48, "difference_as_percent_of_the_gap": -0.1}, "(−1/−2)": {"VASP_eV": 1.81, "dft_eV": 1.82, "difference_as_percent_of_the_gap": 0.1}}, "formation_energy_from_the_elements_in_mid_gap": {"VASP_eV": 2.88, "dft_eV": 2.91, "difference_as_percent": 1.1}, "search_by_charge": {"+2": "It found no state more than 0.05 eV lower.", "+1": "It found no state more than 0.05 eV lower.", "0": "It found no state more than 0.05 eV lower.", "−1": "It found no state more than 0.05 eV lower.", "−2": "It found no state more than 0.05 eV lower."}}, "g0w0": {"method": "Our DFT code ran G₀W₀ from r²SCAN, without spin–orbit coupling, on the host's own cell, with a k-mesh of 3×3×3, and on the defect's closed shells, with the supercell's 48 sites and one k-point. A closed shell's quasiparticle gives the level with the atoms held, and our own code corrects that for the cell's size, taking its charge as a point. VASP's energy of the relaxation that follows is added where an electron leaves, and subtracted where one arrives. A level that takes several electrons at once is the mean of its steps. These levels weren't converged in the cell's size or checked against measurements, and a d or f level can depend strongly on the functional from which G₀W₀ starts.", "host's_gap_eV": 2.34, "levels": {"(+2/+1)": {"r²SCAN's_level_as_percent_of_HSE06's_gap": 12, "G₀W₀'s_level_above_its_valence_band_eV": 0.26, "as_percent_of_its_gap": 11, "steps": [{"from_charge": 2, "to_charge": 1, "G₀W₀'s_level_with_the_atoms_held_eV": 0.27, "r²SCAN's_relaxation_energy_eV": 0.14, "change_in_a_larger_supercell_eV": 0.12}]}, "(+1/0)": {"r²SCAN's_level_as_percent_of_HSE06's_gap": 36, "doubt": "Our DFT code warned of this quasiparticle, or it mixes several of r²SCAN's orbitals.", "G₀W₀'s_level_above_its_valence_band_eV": 0.83, "as_percent_of_its_gap": 36, "steps": [{"from_charge": 0, "to_charge": 1, "G₀W₀'s_level_with_the_atoms_held_eV": 0.65, "r²SCAN's_relaxation_energy_eV": 0.12, "change_in_a_larger_supercell_eV": 0.06}]}, "(0/−1)": {"r²SCAN's_level_as_percent_of_HSE06's_gap": 69, "G₀W₀'s_level_above_its_valence_band_eV": 1.59, "as_percent_of_its_gap": 68, "steps": [{"from_charge": 0, "to_charge": -1, "G₀W₀'s_level_with_the_atoms_held_eV": 1.67, "r²SCAN's_relaxation_energy_eV": 0.18, "change_in_a_larger_supercell_eV": 0.1}]}}}}, "HSE06": {"method": {"name": "HSE06 supercell at one k-point, with the atoms relaxed from where r²SCAN left them after a search in PBEsol, and corrected for its size, with r²SCAN's changes of energy in a larger supercell of 96 atoms", "program": "Our DFT code, after the semilocal runs in VASP 6.6.1, with our own scripts for the search, the relaxations and the size correction", "known_error": "As it's run here, against 33 measured levels of 4d and 5d metals on a site (21 in Si or Ge), this method was 0.12 eV off on average, or 10% of the gap (32% at worst), and mostly too high, where guessing mid-gap is 26% off. Any that it didn't find in the gap (6) count as at its edge. That passed our mark. The tests of the method as it's run here weren't blind: the calculation, and our rules for which values count, were refined after results on those cases had been seen, though nothing was fitted to them."}, "values": {"host_band_gap_eV": 2.15, "stable_charges": [2, 1, 0, -1, -2], "transition_levels": [{"charges": "+2/+1", "above_valence_band_eV": 0.12, "below_conduction_band_eV": 2.03}, {"charges": "+1/0", "above_valence_band_eV": 0.64, "below_conduction_band_eV": 1.51}, {"charges": "0/-1", "above_valence_band_eV": 1.42, "below_conduction_band_eV": 0.73}, {"charges": "-1/-2", "above_valence_band_eV": 1.82, "below_conduction_band_eV": 0.33}]}}, "DD-RSH-CAM": {"method": {"name": "DD-RSH-CAM supercell at one k-point, with the atoms relaxed from where r²SCAN left them after a search in PBEsol, and corrected for its size, with r²SCAN's changes of energy in a larger supercell of 96 atoms", "program": "Our DFT code, after the semilocal runs in VASP 6.6.1, with our own scripts for the search, the relaxations and the size correction", "known_error": "As it's run here, against 31 measured levels of 4d and 5d metals on a site (21 in Si or Ge), this method was 0.17 eV off on average, or 13% of the gap (32% at worst), and mostly too high, where guessing mid-gap is 25% off. Any that it didn't find in the gap (6) count as at its edge. That passed our mark. It gave no value for 2 more. The tests of the method as it's run here weren't blind: the calculation, and our rules for which values count, were refined after results on those cases had been seen, though nothing was fitted to them."}, "values": {"host_band_gap_eV": 2.26, "stable_charges": [2, 1, 0, -1, -2], "transition_levels": [{"charges": "+2/+1", "above_valence_band_eV": 0.16, "below_conduction_band_eV": 2.1}, {"charges": "+1/0", "above_valence_band_eV": 0.69, "below_conduction_band_eV": 1.57}, {"charges": "0/-1", "above_valence_band_eV": 1.45, "below_conduction_band_eV": 0.81}, {"charges": "-1/-2", "above_valence_band_eV": 1.84, "below_conduction_band_eV": 0.42}]}}}, "formation_energy_from_the_elements_in_mid_gap": {"about": "The guest comes from its element at 0 K, and any atom that it replaces returns to its own, so no compound limits their chemical potentials. The Fermi level is in the middle of HSE06's gap, and each method has its own lowest charge there. The elements have r²SCAN's structures and magnetic orders in each method, but for weak moments and moves worth under 0.05 eV, and any change that r²SCAN found in a larger supercell is added in each. Unless it's noted otherwise, the r²SCAN and rev-vdW-DF2 values are VASP's, shifted by our DFT code's difference from it on single points in r²SCAN. The HSE06 value comes from the same code and supercells as its levels, with no dispersion forces. The rev-vdW-DF2 value comes from single points in VASP on r²SCAN's structures and spins, at each charge within 0.5 eV of the lowest in r²SCAN. HSE06's and rev-vdW-DF2's formation energies haven't been checked against measurements. HSE06's value rests on elemental Ir, and a hybrid is poorly suited to a metal with partly filled d bands.", "r²SCAN": {"program": "VASP, shifted towards our DFT code", "charge": 0, "energy_eV": 2.91}, "HSE06": {"program": "our DFT code", "charge": 0, "energy_eV": 2.73, "by_charge_with_fermi_level_at_valence_band_top_eV": {"+2": 1.96, "+1": 2.08, "0": 2.73, "−1": 4.15, "−2": 5.96}}, "rev-vdW-DF2": {"program": "VASP, shifted towards our DFT code", "charge": 0, "energy_eV": 2.8}, "agreement": {"on_the_sign": "they agree", "spread_eV": 0.18, "spread_as_percent_of_the_mean_size": 6}}, "explaining_quantities": {"about": "These are for the first supercell, and the charges that came out stable, except those whose energy is only an estimate. Each functional relaxes from the last one's structure, and stops once it's predicted to gain under 8 meV more (16 in r²SCAN, after its first step), so distances may be a few hundredths of an Å off its own minimum, or still the last one's. One k-point can split bonds that should be equal, by as much as 6% for a soft centre in a narrow gap, and so a splitting of that size doesn't show a real distortion. A guest's move off its site may be false too. Orbitals are Kohn–Sham ones at the supercell's one k-point, which misses the band edges, and count from that functional's own valence-band top with no correction for the cell's charge, so they aren't transition levels. The nearest atoms needn't all be bonded.", "host_band_edges_on_r²SCAN's_structure_with_the_mean_potentials_aligned": {"r²SCAN": {"valence_band_top_eV": 0.0, "conduction_band_bottom_eV": 1.87}, "HSE06": {"valence_band_top_eV": -0.21, "conduction_band_bottom_eV": 1.94}}, "host_static_permittivity_in_r²SCAN_principal_values": [11.2, 11.2, 11.2], "r²SCAN": {"moments_and_shares": "within VASP's atomic spheres", "nearest_atoms_of_the_replaced_atom_Å": {"As": [2.47, 2.47, 2.47, 2.47]}, "by_charge": {"+2": {"nearest_atoms_Å": {"As": [2.39, 2.39, 2.39, 2.4]}, "guest_off_its_site_Å": 0.01, "largest_move_of_a_host_atom_Å": 0.09, "the_cell's_moment_μB": 0, "highest_filled_orbital": {"eV": -0.42, "percent_on_the_guest": 21}, "lowest_empty_orbital": {"eV": 0.35, "percent_on_the_guest": 46}}, "+1": {"nearest_atoms_Å": {"As": [2.41, 2.41, 2.42, 2.42]}, "guest_off_its_site_Å": 0.02, "largest_move_of_a_host_atom_Å": 0.11, "the_cell's_moment_μB": 1, "moment_on_the_guest_μB": 0.44, "highest_filled_orbital": {"eV": 0.19, "percent_on_the_guest": 43}, "lowest_empty_orbital": {"eV": 0.67, "percent_on_the_guest": 55}}, "0": {"is_settled": false, "nearest_atoms_Å": {"As": [2.41, 2.42, 2.42, 2.42]}, "guest_off_its_site_Å": 0.1, "largest_move_of_a_host_atom_Å": 0.17, "the_cell's_moment_μB": 0, "highest_filled_orbital": {"eV": 0.6, "percent_on_the_guest": 56}, "lowest_empty_orbital": {"eV": 1.16, "percent_on_the_guest": 52}}, "-1": {"is_settled": false, "nearest_atoms_Å": {"As": [2.42, 2.42, 2.44, 2.44]}, "guest_off_its_site_Å": 0.15, "largest_move_of_a_host_atom_Å": 0.18, "the_cell's_moment_μB": 1, "moment_on_the_guest_μB": 0.47, "highest_filled_orbital": {"eV": 0.97, "percent_on_the_guest": 52}, "lowest_empty_orbital": {"eV": 1.48, "percent_on_the_guest": 52}}, "-2": {"is_settled": false, "nearest_atoms_Å": {"As": [2.42, 2.43, 2.44, 2.44]}, "guest_off_its_site_Å": 0.13, "largest_move_of_a_host_atom_Å": 0.12, "the_cell's_moment_μB": 2, "moment_on_the_guest_μB": 0.93, "highest_filled_orbital": {"eV": 1.28, "percent_on_the_guest": 64}, "lowest_empty_orbital": {"eV": 1.97, "percent_on_the_guest": 59}}}}, "HSE06": {"moments_and_shares": "Hirshfeld's and Voronoi's, in our DFT code", "nearest_atoms_of_the_replaced_atom_Å": {"As": [2.47, 2.47, 2.47, 2.47]}, "by_charge": {"+2": {"nearest_atoms_Å": {"As": [2.37, 2.37, 2.37, 2.38]}, "guest_off_its_site_Å": 0.01, "largest_move_of_a_host_atom_Å": 0.11, "the_cell's_moment_μB": 0, "highest_filled_orbital": {"eV": -0.49, "percent_on_the_guest": 8}, "lowest_empty_orbital": {"eV": 0.68, "percent_on_the_guest": 29}}, "+1": {"nearest_atoms_Å": {"As": [2.4, 2.4, 2.4, 2.41]}, "guest_off_its_site_Å": 0.02, "largest_move_of_a_host_atom_Å": 0.14, "the_cell's_moment_μB": 1, "moment_on_the_guest_μB": 0.47, "highest_filled_orbital": {"eV": 0.08, "percent_on_the_guest": 23}, "lowest_empty_orbital": {"eV": 1.01, "percent_on_the_guest": 36}}, "0": {"nearest_atoms_Å": {"As": [2.4, 2.4, 2.41, 2.41]}, "guest_off_its_site_Å": 0.11, "largest_move_of_a_host_atom_Å": 0.2, "the_cell's_moment_μB": 0, "highest_filled_orbital": {"eV": 0.41, "percent_on_the_guest": 31}, "lowest_empty_orbital": {"eV": 1.57, "percent_on_the_guest": 33}}, "-1": {"nearest_atoms_Å": {"As": [2.4, 2.4, 2.42, 2.43]}, "guest_off_its_site_Å": 0.19, "largest_move_of_a_host_atom_Å": 0.2, "the_cell's_moment_μB": 1, "moment_on_the_guest_μB": 0.53, "highest_filled_orbital": {"eV": 0.86, "percent_on_the_guest": 31}, "lowest_empty_orbital": {"eV": 1.9, "percent_on_the_guest": 32}}, "-2": {"nearest_atoms_Å": {"As": [2.41, 2.42, 2.44, 2.44]}, "guest_off_its_site_Å": 0.16, "largest_move_of_a_host_atom_Å": 0.14, "the_cell's_moment_μB": 2, "moment_on_the_guest_μB": 1.05, "highest_filled_orbital": {"eV": 1.21, "percent_on_the_guest": 32}, "lowest_empty_orbital": {"eV": 2.42, "percent_on_the_guest": 32}}}}, "DD-RSH-CAM": {"moments_and_shares": "Hirshfeld's and Voronoi's, in our DFT code", "nearest_atoms_of_the_replaced_atom_Å": {"As": [2.47, 2.47, 2.47, 2.47]}, "by_charge": {"+2": {"nearest_atoms_Å": {"As": [2.36, 2.36, 2.37, 2.37]}, "guest_off_its_site_Å": 0.01, "largest_move_of_a_host_atom_Å": 0.12, "the_cell's_moment_μB": 0, "highest_filled_orbital": {"eV": -0.5, "percent_on_the_guest": 5}, "lowest_empty_orbital": {"eV": 0.82, "percent_on_the_guest": 28}}, "+1": {"nearest_atoms_Å": {"As": [2.39, 2.39, 2.4, 2.4]}, "guest_off_its_site_Å": 0.02, "largest_move_of_a_host_atom_Å": 0.14, "the_cell's_moment_μB": 1, "moment_on_the_guest_μB": 0.51, "highest_filled_orbital": {"eV": 0.02, "percent_on_the_guest": 20}, "lowest_empty_orbital": {"eV": 1.19, "percent_on_the_guest": 36}}, "0": {"nearest_atoms_Å": {"As": [2.4, 2.4, 2.4, 2.4]}, "guest_off_its_site_Å": 0.12, "largest_move_of_a_host_atom_Å": 0.21, "the_cell's_moment_μB": 0, "highest_filled_orbital": {"eV": 0.35, "percent_on_the_guest": 28}, "lowest_empty_orbital": {"eV": 1.71, "percent_on_the_guest": 32}}, "-1": {"nearest_atoms_Å": {"As": [2.4, 2.4, 2.43, 2.43]}, "guest_off_its_site_Å": 0.2, "largest_move_of_a_host_atom_Å": 0.2, "the_cell's_moment_μB": 1, "moment_on_the_guest_μB": 0.57, "highest_filled_orbital": {"eV": 0.79, "percent_on_the_guest": 28}, "lowest_empty_orbital": {"eV": 2.02, "percent_on_the_guest": 31}}, "-2": {"nearest_atoms_Å": {"As": [2.42, 2.42, 2.44, 2.44]}, "guest_off_its_site_Å": 0.17, "largest_move_of_a_host_atom_Å": 0.14, "the_cell's_moment_μB": 2, "moment_on_the_guest_μB": 1.13, "highest_filled_orbital": {"eV": 1.12, "percent_on_the_guest": 29}, "lowest_empty_orbital": {"eV": 2.62, "percent_on_the_guest": 24}}}}}, "structure": {"host": {"relaxed_in": "r²SCAN", "relaxed_by": "our DFT code", "cell": {"a": 5.781}, "sites": [["In", "1a", 0, 0, 0], ["Al", "3c", 0, 0.5, 0.5], ["As", "4e", 0.2605, 0.2605, 0.2605]], "starting_structure": "an ordered model of a disordered alloy, made by putting other elements into a structure from the Materials Project or the Crystallography Open Database and relaxing it with the learned potential PET-OMat"}, "defect_in_r²SCAN": {"supercell_vectors_Å": [[-5.781, -5.781, 5.781], [-5.781, 5.781, 5.781], [-5.781, 0.0, -11.561]], "the_16_nearest_atoms_from_the_guest_by_charge_Å": {"+2": [["As", 1.48, 1.33, 1.32], ["As", -1.47, 1.33, -1.33], ["As", 1.48, -1.33, -1.34], ["As", -1.48, -1.34, 1.34], ["In", 0.07, -2.89, 2.88], ["In", -0.06, -2.89, -2.89], ["In", -0.02, 2.9, 2.89], ["Al", -2.9, -2.89, -0.07], ["In", 0.03, 2.9, -2.91], ["Al", 2.91, -2.89, 0.06], ["Al", -2.9, 0.06, 2.91], ["Al", 2.91, 0.07, -2.92], ["Al", -2.91, -0.06, -2.91], ["Al", -2.91, 2.92, 0.06], ["Al", 2.92, -0.06, 2.9], ["Al", 2.92, 2.92, -0.07]], "+1": [["As", 1.53, 1.34, 1.3], ["As", -1.52, 1.35, -1.3], ["As", 1.55, -1.28, -1.34], ["As", -1.55, -1.28, 1.34], ["In", 0.05, -2.81, 2.83], ["In", -0.04, -2.81, -2.83], ["In", 0.01, 2.87, 2.84], ["In", 0.0, 2.87, -2.85], ["Al", -2.94, -2.86, -0.03], ["Al", 2.94, -2.86, 0.03], ["Al", -2.93, -0.02, -2.88], ["Al", 2.94, -0.02, 2.88], ["Al", -2.94, 0.07, 2.91], ["Al", 2.94, 0.07, -2.91], ["Al", -2.93, 2.93, 0.06], ["Al", 2.93, 2.93, -0.06]], "0, not settled": [["As", 1.62, -1.19, -1.34], ["As", 1.54, 1.38, 1.25], ["As", -1.62, -1.18, 1.35], ["As", -1.54, 1.39, -1.25], ["In", -0.01, -2.69, -2.78], ["In", 0.02, -2.69, 2.78], ["In", -0.03, 2.9, -2.8], ["In", 0.04, 2.9, 2.8], ["Al", -2.96, -2.78, 0.01], ["Al", 2.97, -2.78, 0.0], ["Al", -2.93, 0.07, -2.85], ["Al", 2.94, 0.07, 2.86], ["Al", 2.98, 0.12, -2.91], ["Al", -2.98, 0.12, 2.92], ["Al", 2.93, 2.98, -0.05], ["Al", -2.93, 2.98, 0.06]], "-1, not settled": [["As", 1.61, -1.1, -1.43], ["As", -1.61, -1.09, 1.43], ["As", -1.5, 1.38, -1.32], ["As", 1.5, 1.38, 1.33], ["In", -0.02, -2.64, 2.82], ["In", 0.02, -2.64, -2.82], ["Al", -2.91, -2.67, 0.03], ["Al", 2.92, -2.67, -0.02], ["In", -0.04, 2.94, -2.83], ["In", 0.05, 2.94, 2.83], ["Al", -2.93, 0.15, -2.89], ["Al", 2.93, 0.15, 2.91], ["Al", 2.88, 2.96, 0.0], ["Al", -2.88, 2.97, 0.01], ["Al", 3.0, 0.15, -2.96], ["Al", -3.0, 0.15, 2.97]], "-2, not settled": [["As", 1.58, -1.22, -1.37], ["As", -1.57, -1.22, 1.39], ["As", -1.49, 1.44, -1.29], ["As", 1.49, 1.43, 1.31], ["In", 0.05, -2.72, -2.82], ["In", -0.05, -2.72, 2.84], ["Al", -2.92, -2.76, 0.06], ["Al", 2.92, -2.76, -0.04], ["Al", -2.88, 0.15, -2.84], ["Al", 2.88, 0.15, 2.87], ["In", -0.05, 2.95, -2.81], ["In", 0.06, 2.95, 2.83], ["Al", 2.94, 0.09, -2.88], ["Al", -2.93, 0.09, 2.9], ["Al", 2.88, 2.99, 0.03], ["Al", -2.88, 2.99, -0.01]]}}}, "notes": {"on all the methods": ["Charges from +4 to −4 were calculated, in a supercell of 48 atoms whose images lie 10.0 Å apart. There, at one mean-value k-point, away from Γ, VASP relaxed 63 defect structures with PBEsol, and then, with r²SCAN, the best at each charge that the defect held. A relaxation stops, often at its first step in the second functional, once it is predicted to gain under 4 meV more in the first or 8 meV in the second (16 after its first step), and that gain is counted. One that runs out of steps may have up to 50 meV left. The size correction (after Kumagai and Oba) uses a static permittivity of 11.2. Of the structures in PBEsol, 28 began from random distortions, at charges of +2, +1, 0, −1 and −2. Where PBEsol left other forms near the best there, the lowest few were relaxed in r²SCAN too. That stage found no clearly lower state that is counted.", "An electron that might trap itself beside it wasn't sought.", "Only the nearest neighbours are listed, so longer bonds may be left out.", "Every value leaves out spin–orbit coupling, which in r²SCAN narrows the host's gap by 0.10 eV (5%). It is strong in the 5d shell of Ir, so any level or spin that involves that shell is less sure.", "The host was relaxed with its symmetry kept. On a coarser k-mesh that both codes took, VASP's gap with the supercell's PAW files differs from our DFT code's in HSE06 by +0.001 eV (+0.0%), and in DD-RSH-CAM by +0.015 eV (+0.7%).", "DD-RSH-CAM's share of exact exchange comes from the electronic permittivity in r²SCAN, and wasn't made self-consistent. Fitted to the screening in the random-phase approximation on r²SCAN's bands, its inverse range is 1.19 Å⁻¹.", "The search can still miss a lower structure. In 91 settled defects of a random sample, twelve further random starting structures at each charge that they held lowered the least energy at some Fermi level by over 0.1 eV in 11, in r²SCAN's first supercell. The median of those falls was 0.4 eV (17% of the gap), and the largest 1.9 eV. Counting unstable charges too, 27 of 424 states fell by over 0.1 eV. This record's values include no such further random structures.", "To scale any error here, 0.1 eV is 4.6% of this crystal's gap in HSE06. The tests and other runs of ours that the methods' notes cite mostly used earlier builds of the programs."], "on r²SCAN": ["Aligned by the mean electrostatic potential, HSE06's valence-band top lies 0.21 eV below r²SCAN's, and its conduction-band bottom 0.07 eV above r²SCAN's, whose gap is 1.87 eV with the supercell's settings. Unless it is said below, a deep level stays put while those edges move, so its depth changes by that edge's shift.", "With r²SCAN, VASP also relaxed the states that are stable or nearly so in a larger supercell, of 96 atoms whose images lie 14.2 Å apart, and corrected them likewise. That changed their energies by −0.22 eV at +2, −0.10 eV at +1, −0.10 eV at +1 with the hole trapped, −0.04 eV at 0, +0.07 eV at −1 and −0.05 eV at −2. The results include those changes, while the structures and the relaxation that follows a capture are the first cell's. Any other charge takes the change of the nearest one that was repeated without a trapped carrier. Counting from the valence-band top, the first cell alone gave (+2/+1) unsettled at 0.13 eV; (+1/0) at 0.71 eV; (0/−1) at 1.38 eV; (−1/−2) at 1.93 eV. A still larger cell might move (+2/+1), (0/−1) and (−1/−2) by up to as much again, either way.", "At a charge of 0, it has 4 As at 2.42 Å, where Al had 4 As at 2.47 Å. At a charge of −1, with one unpaired electron and 70% of the atoms' spin on one Ir, it has 4 As at 2.43 Å, where Al had 4 As at 2.47 Å. At a charge of +1, with one unpaired electron and 67% of the atoms' spin on one Ir, it has 4 As at 2.41 Å, where Al had 4 As at 2.47 Å. At a charge of +2, it has 4 As at 2.39 Å, where Al had 4 As at 2.47 Å. At a charge of −2, with two unpaired electrons and 72% of the atoms' spin on one Ir, it has 4 As at 2.43 Å, where Al had 4 As at 2.47 Å.", "These energies put the crystal 11 meV per atom above its competing phases of other formulas, which is within the functional's error, so it is taken as level with them, which narrows the chemical potentials' range or fixes them.", "At a charge of +1 the defect can capture an electron from the conduction-band bottom, which frees 1.38 eV. Of that relaxation, 0.04 eV is the correction for the cell's size, mostly for the ions' polarisation beyond it. The motion and its forces are only those within the cell. By the forces that set off that motion, the phonons' mean energy is 29 meV, and so the Huang–Rhys factor is 4.4. That makes the band 0.14 eV wide at half its height in the cold, and 0.20 eV at 300 K. The two states' parabolas cross 3.0 eV up, which is the classical barrier to capture without light. Any error in HSE06's gap passes into these energies. Stiff modes rule the phonons' mean energy, so the Huang–Rhys factor is a lower bound. This isn't the light of a transition within Ir's own d or f shells, which wasn't calculated. In our tests of an earlier version of this method in GaN, emission peaks were 0.15 to 0.9 eV too low, or 4 to 26% of its gap.", "Where Ir has a partly filled d or f shell, its levels are less sure, since r²SCAN misplaces such a shell. The spin isn't settled, since in the first supercell, with two unpaired electrons the charge of 0 lies only about 0.10 eV higher than with none; and with three unpaired electrons the charge of −1 lies only about 0.02 eV higher than with one; and with no unpaired electrons the charge of −2 lies only about 0.11 eV higher than with two. That near the valence-band top, and at so high a charge, (+2/+1) may not lie in the gap at all, given the error of the correction for the cell's size.", "With the Fermi level at the valence-band top, the formation energy is 3.96 eV at a charge of +4 and 12.02 eV at −4. By these runs those charges are never stable, and in a larger cell the defect may not keep them.", "At a charge of +3, where it isn't stable, the last carriers may be the band's own, which only so small a cell holds near the defect.", "The chemical potentials rest on energies at 0 K in r²SCAN, by our DFT code, of the elements, the host and any competing phases, each relaxed within its symmetry and searched for lower magnetic states in small cells. Those phases were picked from lists of known and predicted crystals by earlier calculations and learned potentials' estimates, so one may have been missed. Unmeasured cells that seem to be only the host with a little of the guest weren't counted."], "on HSE06": ["Our DFT code then relaxed the perfect cell and 13 of the defect's structures in HSE06, on the same lattice. The perfect cell's atoms moved by up to 0.01 Å, which gained 0.00 eV, and the defect's structures were given the same moves beforehand. The valence-band top and the gap of 2.15 eV are HSE06's by our DFT code for the crystal's own cell, whose atoms were relaxed likewise, but on a k-mesh and with its symmetry kept. That hardly changed the gap.", "At each structure's end our DFT code searched for a lower electronic state, with the net spin free. The atoms were held in that search, so it can miss a state that is lower only once they have moved. For the states that count it found none more than 0.03 eV lower.", "With r²SCAN, VASP also relaxed the states that are stable or nearly so in a larger supercell, of 96 atoms whose images lie 14.2 Å apart, and corrected them likewise. That changed their energies by −0.22 eV at +2, −0.10 eV at +1, −0.04 eV at 0, +0.07 eV at −1 and −0.05 eV at −2. HSE06 wasn't run in that cell, and its energies at those charges are given the same changes. A still larger cell might move a level by up to as much again, either way. Any other charge takes the change of the nearest one that was repeated without a trapped carrier. Where its own hole is spread and not trapped, that state takes the change of the one without it.", "Counting from the valence-band top, the study from r²SCAN's energies, in the same gap, has (+2/+1) at 0.25 eV; (+1/0) at 0.77 eV; (0/−1) at 1.48 eV; (−1/−2) at 1.81 eV.", "At a charge of 0, it has 4 As at 2.40 Å, where Al had 4 As at 2.47 Å. At a charge of +1, with one unpaired electron and 47% of the atoms' spin on one Ir, it has 4 As at 2.40 Å, where Al had 4 As at 2.47 Å. At a charge of −1, with one unpaired electron and 53% of the atoms' spin on one Ir, it has 4 As at 2.40 to 2.43 Å, where Al had 4 As at 2.47 Å. At a charge of +2, it has 4 As at 2.37 Å, where Al had 4 As at 2.47 Å. At a charge of −2, with two unpaired electrons and 52% of the atoms' spin on one Ir, it has 4 As at 2.43 Å, where Al had 4 As at 2.47 Å.", "The defect's own relaxation in HSE06 gained 0.02 eV at +4, 0.02 eV at +3, 0.01 eV at +2, 0.01 eV at +1, 0.01 eV at 0, 0.01 eV at −1, 0.01 eV at −2, 0.01 eV at −3 and 0.01 eV at −4.", "Of that relaxation, 0.04 eV is the correction for the cell's size, mostly for the ions' polarisation beyond it. The motion and its forces are only those within the cell. By the forces that set off that motion, the phonons' mean energy is 27 meV, and so the Huang–Rhys factor is 6.4. That makes the band 0.16 eV wide at half its height in the cold, and 0.23 eV at 300 K. The two states' parabolas cross 2.3 eV up, which is the classical barrier to capture without light. Any error in HSE06's gap passes into these energies. Stiff modes rule the phonons' mean energy, so the Huang–Rhys factor is a lower bound. This isn't the light of a transition within Ir's own d or f shells, which wasn't calculated. This hybrid's light, as it's calculated here, wasn't checked against measurement.", "Where Ir has a partly filled d or f shell, its levels are less sure, since its starting structures and spins come from semilocal functionals, and a hybrid too can misplace such a shell. That near the valence-band top, and at so high a charge, (+2/+1) may not lie in the gap at all, given the error of the correction for the cell's size."], "on DD-RSH-CAM": ["Our DFT code then relaxed the perfect cell and 13 of the defect's structures in DD-RSH-CAM, on the same lattice. The perfect cell's atoms hardly moved. The valence-band top and the gap of 2.26 eV are DD-RSH-CAM's by our DFT code for the crystal's own cell, whose atoms were relaxed likewise, but on a k-mesh and with its symmetry kept. That hardly changed the gap. DD-RSH-CAM's share of exact exchange falls from 100% at short range to 11% at long range, which is the inverse of the crystal's electronic permittivity, and is half way between at 0.4 Å.", "At each structure's end our DFT code searched for a lower electronic state, with the net spin free. The atoms were held in that search, so it can miss a state that is lower only once they have moved. For the states that count it found none more than 0.03 eV lower.", "With r²SCAN, VASP also relaxed the states that are stable or nearly so in a larger supercell, of 96 atoms whose images lie 14.2 Å apart, and corrected them likewise. That changed their energies by −0.22 eV at +2, −0.10 eV at +1, −0.04 eV at 0, +0.07 eV at −1 and −0.05 eV at −2. DD-RSH-CAM wasn't run in that cell, and its energies at those charges are given the same changes. A still larger cell might move a level by up to as much again, either way. Any other charge takes the change of the nearest one that was repeated without a trapped carrier. Where its own hole is spread and not trapped, that state takes the change of the one without it.", "Counting from the valence-band top, the study from r²SCAN's energies, in HSE06's gap of 2.2 eV, has (+2/+1) at 0.25 eV; (+1/0) at 0.77 eV; (0/−1) at 1.48 eV; (−1/−2) at 1.81 eV. That puts (+2/+1) 1.90 eV, (+1/0) 1.38 eV, (0/−1) 0.67 eV and (−1/−2) 0.34 eV below HSE06's conduction-band bottom.", "At a charge of 0, it has 4 As at 2.40 Å, where Al had 4 As at 2.47 Å. At a charge of +1, with one unpaired electron and 51% of the atoms' spin on one Ir, it has 4 As at 2.40 Å, where Al had 4 As at 2.47 Å. At a charge of −1, with one unpaired electron and 57% of the atoms' spin on one Ir, it has 4 As at 2.40 to 2.43 Å, where Al had 4 As at 2.47 Å. At a charge of +2, it has 4 As at 2.37 Å, where Al had 4 As at 2.47 Å. At a charge of −2, with two unpaired electrons and 56% of the atoms' spin on one Ir, it has 4 As at 2.42 to 2.44 Å, where Al had 4 As at 2.47 Å.", "The defect's own relaxation in DD-RSH-CAM gained 0.02 eV at +4, 0.01 eV at +3, 0.01 eV at +2, 0.00 eV at +1, 0.01 eV at 0, 0.02 eV at −1, 0.01 eV at −2, 0.01 eV at −3 and 0.01 eV at −4.", "Of that relaxation, 0.04 eV is the correction for the cell's size, mostly for the ions' polarisation beyond it. The motion and its forces are only those within the cell. By the forces that set off that motion, the phonons' mean energy is 28 meV, and so the Huang–Rhys factor is 6.2. That makes the band 0.16 eV wide at half its height in the cold, and 0.23 eV at 300 K. The two states' parabolas cross 2.3 eV up, which is the classical barrier to capture without light. Any error in DD-RSH-CAM's gap passes into these energies. Stiff modes rule the phonons' mean energy, so the Huang–Rhys factor is a lower bound. This isn't the light of a transition within Ir's own d or f shells, which wasn't calculated. This hybrid's light, as it's calculated here, wasn't checked against measurement.", "Where Ir has a partly filled d or f shell, its levels are less sure, since its starting structures and spins come from semilocal functionals, and a hybrid too can misplace such a shell. That near the valence-band top, and at so high a charge, (+2/+1) may not lie in the gap at all, given the error of the correction for the cell's size."]}, "run_times": ["HSE06 single point, with a search for lower states, in our DFT code, 2 runs (48 atoms): 122 to 315 s each on 8 vCPUs (AMD EPYC, Intel Xeon).", "HSE06 relaxation, with a search for lower states, in our DFT code, 14 runs (48 atoms): 112 to 3,174 s each on 8 vCPUs (AMD EPYC, Intel Xeon).", "HSE06 band edges of the host in our DFT code (8 atoms): 9 s on 16 vCPUs (AMD EPYC).", "HSE06 relaxation of the host's own cell in our DFT code (8 atoms): 13 s on 8 vCPUs (AMD EPYC).", "HSE06 band edges of the host in our DFT code (8 atoms): 14 s on 8 vCPUs (AMD EPYC).", "DD-RSH-CAM single point, with a search for lower states, in our DFT code, 2 runs (48 atoms): 136 to 342 s each on 8 vCPUs (AMD EPYC, Intel Xeon).", "DD-RSH-CAM relaxation, with a search for lower states, in our DFT code, 14 runs (48 atoms): 70 to 1,783 s each on 8 vCPUs (AMD EPYC, Intel Xeon).", "DD-RSH-CAM band edges of the host in our DFT code (8 atoms): 12 s on 16 vCPUs (AMD EPYC).", "DD-RSH-CAM relaxation of the host's own cell in our DFT code (8 atoms): 19 s on 8 vCPUs (AMD EPYC).", "DD-RSH-CAM band edges of the host in our DFT code (8 atoms): 50 s on 8 vCPUs (Intel Xeon).", "HSE06 single point of a reference in our DFT code, 2 runs (1 atoms): 9 to 16 s each on 8 vCPUs (AMD EPYC).", "r²SCAN single point, with a search for lower states, in our DFT code, 6 runs (48 atoms): 98 to 420 s each on 8 vCPUs (Intel Xeon).", "r²SCAN single point of a reference in our DFT code, 2 runs (1 atoms): 3 to 5 s each on 8 vCPUs (AMD EPYC).", "G₀W₀ of the host in our DFT code (8 atoms): 19 s on 16 vCPUs (Intel Xeon).", "G₀W₀ of a doped supercell in our DFT code, 2 runs (48 atoms): 130 to 131 s each on 16 vCPUs (Intel Xeon)."]}